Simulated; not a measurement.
{"material": "amorphous Ba₀.₇B₀.₃O₁.₁₅ on Si", "family": "amorphous insulators on silicon, germanium and other cubic channels", "design": {"channel": "Si", "host": "Ba", "guest": "B", "share": 0.3, "nitrogen": 0}, "what": "one periodic stack of amorphous Ba₀.₇B₀.₃O₁.₁₅ and Si(001), with two interfaces", "formula": "Ba37B16O77Si88", "method": "A stack is periodic, with two abrupt interfaces on Si(001), and has no native oxide, interlayer, hydrogen or fixed charge. The insulator has just enough extra anions to take the electrons of the faces' cut bonds. The insulator was melted and quenched between the faces by the learned potential PET-MAD, with every mass set to 25 u, under restraints that keep the channel whole, its back bonds free of anions, the anions apart and the film unpolarised. Then r²SCAN relaxed it for up to about eight steps at one k-point, with the channel's inner planes held, and lined up the two sides by the potentials at their atoms. The insulator's edges are medians over 6 cells of the glass alone, which PET-MAD quenched and r²SCAN relaxed. They are from PBE0 with 1/ε∞ of exact exchange, in one snapshot of PET-MAD's zero-point and 300 K vibrations. The channel's edges are HSE06's at r²SCAN's lattice, with the valence edge raised as spin–orbit coupling raises r²SCAN's. The code is our DFT code, but for the channel's lattice and spin–orbit shift and the glass's ε∞, which are VASP's.", "check_against_measurements": {"summary": "This method failed its check, against internal photoemission from one group on 12 channels and photoemission from seven groups on silicon. Between channels, a change in the insulator's conduction edge over the channel's valence edge was 0.68 eV off (root mean square), where 0.5 was allowed and predicting no change gives 0.70. A change of insulator was 0.69 eV off for electrons, against 0.64, and 0.87 for holes, against 0.92. Without silica, both were about twice as far off as predicting no change. Against internal photoemission, the conduction edges of insulators other than silica lay 0.5 eV too low on silicon, on average, and 0.5 eV too high on germanium. Barriers for holes were 0.7 eV too high on average, and Al₂O₃'s and HfO₂'s on silicon 0.9 to 2.3 eV too high. Nine of the alloy channels weren't compared, SiGe among them. The channel's gap, which the barrier for electrons subtracts, is unchecked, as are the density, the permittivity and the bonds.", "properties": {}}, "caveats": ["The potential feels no long-range field, and it sets where the ions near the interface end up, and so the interface's dipole. Melting eight pairs again in r²SCAN moved their mean barriers by up to 0.7 eV, and the standard errors leave that out.", "A stack has a gap if r²SCAN gives it over 0.3 eV at its one k-point. The others are averaged in, and the mean is unsound if they are the majority.", "By our own rule, a cell is partly crystallised if its cations' strongest Bragg peak is over half a perfect crystal's. Glassy ones have 0.15 to 0.4 of it, and some lie between.", "The hybrid's gaps of these glasses can miss those of real films by about 2 eV either way. Silica's is 9.9 eV against a measured 8.9 (Afanas'ev and Stesmans, 2000)."], "this_stack": {"electron_barrier_ev": 1.388, "hole_barrier_ev": 2.565, "r2scan_gap_at_one_k_point_ev": 1.239}, "mean_of_all_stacks": {"electron_barrier_ev": 1.39, "hole_barrier_ev": 2.564, "percent_with_a_gap": 90.0}, "partly_crystallised": false, "strongest_bragg_peak_of_the_cations": 0.249, "mean_atom_of_the_channel_faces": {"bonds_to_insulator_anions": 2.0, "bonds_to_insulator_cations": 0.0, "bonds_along_the_face": 0.0, "share_with_under_four_bonds": 0.0}, "largest_force_left_ev_angstrom": 0.318, "quench_ps": 13.8, "structure_from_learned_potential": {"lattice_angstrom": [[10.88, 0.0, 0.0], [0.0, 10.88, 0.0], [0.0, 0.0, 36.745]], "sites_fractional": [["Si", 0.9734, 0.9838, 0.3718], ["Si", 0.2693, 0.2721, 0.3703], ["Si", 0.0283, 0.525, 0.3722], ["Si", 0.2308, 0.7376, 0.3641], ["Si", 0.5091, 0.0201, 0.3665], ["Si", 0.7198, 0.222, 0.3745], ["Si", 0.479, 0.4871, 0.3718], ["Si", 0.7681, 0.7685, 0.373], ["Si", 0.1238, 0.3768, 0.334], ["Si", 0.3726, 0.1322, 0.3313], ["Si", 0.1168, 0.8822, 0.3325], ["Si", 0.3768, 0.6242, 0.3317], ["Si", 0.6248, 0.3746, 0.3366], ["Si", 0.8654, 0.124, 0.3347], ["Si", 0.6259, 0.8733, 0.3344], ["Si", 0.8761, 0.6257, 0.3358], ["Si", 0.9963, 0.249, 0.2978], ["Si", 0.2489, 0.0014, 0.2961], ["Si", 0.9974, 0.7493, 0.2962], ["Si", 0.2489, 0.4988, 0.2956], ["Si", 0.503, 0.2549, 0.296], ["Si", 0.7481, 0.9987, 0.2961], ["Si", 0.5016, 0.7514, 0.2963], ["Si", 0.7509, 0.4989, 0.2984], ["Si", 0.125, 0.125, 0.2591], ["Si", 0.375, 0.375, 0.2591], ["Si", 0.125, 0.625, 0.2591], ["Si", 0.375, 0.875, 0.2591], ["Si", 0.625, 0.125, 0.2591], ["Si", 0.875, 0.375, 0.2591], ["Si", 0.625, 0.625, 0.2591], ["Si", 0.875, 0.875, 0.2591], ["Si", 0.0, 0.0, 0.2221], ["Si", 0.25, 0.25, 0.2221], ["Si", 0.0, 0.5, 0.2221], ["Si", 0.25, 0.75, 0.2221], ["Si", 0.5, 0.0, 0.2221], ["Si", 0.75, 0.25, 0.2221], ["Si", 0.5, 0.5, 0.2221], ["Si", 0.75, 0.75, 0.2221], ["Si", 0.125, 0.375, 0.185], ["Si", 0.375, 0.125, 0.185], ["Si", 0.125, 0.875, 0.185], ["Si", 0.375, 0.625, 0.185], ["Si", 0.625, 0.375, 0.185], ["Si", 0.875, 0.125, 0.185], ["Si", 0.625, 0.875, 0.185], ["Si", 0.875, 0.625, 0.185], ["Si", 0.0, 0.25, 0.148], ["Si", 0.25, 0.0, 0.148], ["Si", 0.0, 0.75, 0.148], ["Si", 0.25, 0.5, 0.148], ["Si", 0.5, 0.25, 0.148], ["Si", 0.75, 0.0, 0.148], ["Si", 0.5, 0.75, 0.148], ["Si", 0.75, 0.5, 0.148], ["Si", 0.125, 0.125, 0.111], ["Si", 0.375, 0.375, 0.111], ["Si", 0.125, 0.625, 0.111], ["Si", 0.375, 0.875, 0.111], ["Si", 0.625, 0.125, 0.111], ["Si", 0.875, 0.375, 0.111], ["Si", 0.625, 0.625, 0.111], ["Si", 0.875, 0.875, 0.111], ["Si", 0.9967, 0.0036, 0.0729], ["Si", 0.2482, 0.2515, 0.0731], ["Si", 0.9984, 0.5014, 0.0749], ["Si", 0.2493, 0.7511, 0.0736], ["Si", 0.4977, 0.003, 0.0737], ["Si", 0.7506, 0.2498, 0.0741], ["Si", 0.4994, 0.5011, 0.0732], ["Si", 0.7474, 0.7526, 0.0731], ["Si", 0.1199, 0.3772, 0.0371], ["Si", 0.3756, 0.1308, 0.0355], ["Si", 0.1225, 0.8783, 0.0366], ["Si", 0.3749, 0.6258, 0.0357], ["Si", 0.626, 0.3745, 0.0373], ["Si", 0.8742, 0.1302, 0.0346], ["Si", 0.6238, 0.8805, 0.0359], ["Si", 0.8749, 0.6259, 0.0375], ["Si", 0.9798, 0.2785, 0.9971], ["Si", 0.2666, 0.986, 0.0003], ["Si", 0.0167, 0.7315, 0.0005], ["Si", 0.2249, 0.5192, 0.0006], ["Si", 0.5207, 0.2372, 0.9982], ["Si", 0.7254, 0.0265, 0.9982], ["Si", 0.4772, 0.7767, 0.9996], ["Si", 0.769, 0.4821, 0.0013], ["O", 0.1213, 0.7213, 0.6867], ["Ba", 0.7392, 0.6093, 0.6219], ["B", 0.7439, 0.4626, 0.7824], ["Ba", 0.0347, 0.5868, 0.7393], ["Ba", 0.501, 0.9654, 0.5958], ["O", 0.1671, 0.9763, 0.5807], ["B", 0.0482, 0.8185, 0.6987], ["O", 0.368, 0.7677, 0.5755], ["O", 0.7749, 0.9755, 0.9602], ["O", 0.662, 0.5861, 0.885], ["O", 0.9883, 0.0198, 0.8608], ["O", 0.35, 0.0688, 0.878], ["B", 0.2413, 0.3559, 0.7163], ["Ba", 0.7718, 0.3891, 0.9091], ["O", 0.2359, 0.4648, 0.7334], ["O", 0.2865, 0.2488, 0.7365], ["Ba", 0.5132, 0.6784, 0.8371], ["O", 0.2842, 0.8002, 0.4021], ["Ba", 0.0115, 0.121, 0.5409], ["O", 0.8658, 0.4908, 0.7798], ["Ba", 0.8419, 0.6338, 0.8387], ["O", 0.3302, 0.6211, 0.886], ["O", 0.141, 0.0979, 0.7569], ["O", 0.2419, 0.2248, 0.8004], ["Ba", 0.1005, 0.5998, 0.9143], ["O", 0.9885, 0.9218, 0.5018], ["Ba", 0.6466, 0.2753, 0.6932], ["O", 0.5059, 0.5391, 0.4118], ["O", 0.5409, 0.1528, 0.855], ["O", 0.8534, 0.1923, 0.4961], ["Ba", 0.2649, 0.2485, 0.9298], ["O", 0.31, 0.0862, 0.62], ["B", 0.3098, 0.5109, 0.8663], ["Ba", 0.3586, 0.3414, 0.6224], ["O", 0.23, 0.2324, 0.4106], ["O", 0.2566, 0.3666, 0.5542], ["O", 0.2809, 0.9485, 0.4492], ["O", 0.4856, 0.4229, 0.6738], ["Ba", 0.5104, 0.7495, 0.4489], ["O", 0.609, 0.1174, 0.3854], ["O", 0.712, 0.5352, 0.9641], ["Ba", 0.0842, 0.7349, 0.6161], ["O", 0.8547, 0.8098, 0.6039], ["O", 0.3775, 0.4931, 0.8352], ["O", 0.106, 0.6174, 0.8111], ["O", 0.9693, 0.7729, 0.961], ["B", 0.4718, 0.0537, 0.8666], ["Ba", 0.8787, 0.0217, 0.6312], ["O", 0.5155, 0.7401, 0.9585], ["O", 0.3323, 0.5962, 0.6148], ["O", 0.8717, 0.3804, 0.9857], ["O", 0.8306, 0.2341, 0.5886], ["O", 0.6551, 0.9703, 0.5337], ["O", 0.6728, 0.5832, 0.5582], ["O", 0.7123, 0.4372, 0.5111], ["O", 0.7781, 0.2658, 0.4121], ["O", 0.5731, 0.9748, 0.4731], ["B", 0.6682, 0.5493, 0.5222], ["O", 0.6154, 0.6281, 0.4972], ["O", 0.448, 0.0357, 0.5234], ["O", 0.2268, 0.4254, 0.8785], ["O", 0.224, 0.026, 0.9598], ["Ba", 0.0498, 0.3653, 0.8265], ["O", 0.6565, 0.5367, 0.7968], ["O", 0.8755, 0.8717, 0.3823], ["O", 0.4732, 0.7569, 0.6333], ["Ba", 0.4839, 0.5198, 0.9368], ["Ba", 0.986, 0.3424, 0.641], ["Ba", 0.469, 0.3116, 0.8057], ["Ba", 0.4059, 0.1526, 0.4567], ["O", 0.7196, 0.7232, 0.4117], ["O", 0.1363, 0.6325, 0.3816], ["Ba", 0.2635, 0.4922, 0.4434], ["Ba", 0.3982, 0.5614, 0.5384], ["Ba", 0.197, 0.0004, 0.8269], ["O", 0.6345, 0.1834, 0.6152], ["O", 0.1233, 0.628, 0.9906], ["O", 0.8692, 0.1707, 0.6856], ["O", 0.7088, 0.1257, 0.7726], ["O", 0.1339, 0.2972, 0.5033], ["O", 0.0984, 0.1424, 0.6178], ["O", 0.3725, 0.3807, 0.3788], ["O", 0.4258, 0.9675, 0.4011], ["O", 0.0097, 0.0358, 0.4108], ["O", 0.2908, 0.6714, 0.4852], ["B", 0.7342, 0.2626, 0.6133], ["O", 0.0976, 0.8413, 0.8806], ["B", 0.9875, 0.8961, 0.871], ["Ba", 0.375, 0.6065, 0.6865], ["O", 0.7448, 0.3656, 0.6346], ["B", 0.3222, 0.9116, 0.4174], ["B", 0.7554, 0.2334, 0.7856], ["O", 0.2618, 0.47, 0.961], ["Ba", 0.8054, 0.0148, 0.4578], ["O", 0.9268, 0.6215, 0.4921], ["B", 0.1935, 0.0673, 0.6053], ["Ba", 0.2045, 0.0867, 0.6846], ["Ba", 0.7443, 0.0372, 0.8425], ["B", 0.2454, 0.3354, 0.5183], ["O", 0.0369, 0.9223, 0.6769], ["Ba", 0.8152, 0.788, 0.5359], ["O", 0.2814, 0.7691, 0.8094], ["O", 0.8391, 0.2394, 0.8131], ["Ba", 0.0527, 0.7646, 0.4554], ["O", 0.4752, 0.2943, 0.9605], ["O", 0.9651, 0.5407, 0.604], ["Ba", 0.6692, 0.2261, 0.5355], ["O", 0.3455, 0.3523, 0.4946], ["Ba", 0.257, 0.8828, 0.5213], ["Ba", 0.7648, 0.5079, 0.4447], ["Ba", 0.9957, 0.0057, 0.9405], ["B", 0.2199, 0.1906, 0.7655], ["Ba", 0.3415, 0.8625, 0.914], ["O", 0.7039, 0.3429, 0.7699], ["Ba", 0.9546, 0.4582, 0.538], ["Ba", 0.0105, 0.251, 0.4402], ["O", 0.9957, 0.4766, 0.4123], ["O", 0.8741, 0.8387, 0.8743], ["Ba", 0.9126, 0.0447, 0.738], ["O", 0.5197, 0.9337, 0.8663], ["O", 0.0346, 0.2323, 0.959], ["O", 0.9406, 0.4786, 0.8778], ["O", 0.9863, 0.8121, 0.7313], ["O", 0.2031, 0.3331, 0.6814], ["B", 0.1967, 0.6904, 0.8117], ["Ba", 0.7424, 0.7545, 0.9339], ["B", 0.5581, 0.9887, 0.5103], ["O", 0.3676, 0.8773, 0.9908], ["O", 0.6226, 0.1314, 0.9884], ["B", 0.3926, 0.7072, 0.6084]]}, "structure_after_r2scan": {"lattice_angstrom": [[10.88, 0.0, 0.0], [0.0, 10.88, 0.0], [0.0, 0.0, 36.745]], "sites_fractional": [["Si", 0.979, 0.9818, 0.3694], ["Si", 0.2766, 0.2699, 0.3701], ["Si", 0.0314, 0.5225, 0.3712], ["Si", 0.2361, 0.7311, 0.3629], ["Si", 0.5117, 0.0177, 0.3672], ["Si", 0.7222, 0.2198, 0.3733], ["Si", 0.4836, 0.4862, 0.3716], ["Si", 0.7702, 0.7691, 0.3728], ["Si", 0.1273, 0.3732, 0.3341], ["Si", 0.3763, 0.1293, 0.3315], ["Si", 0.1221, 0.878, 0.3318], ["Si", 0.381, 0.6203, 0.331], ["Si", 0.6267, 0.3732, 0.3364], ["Si", 0.8678, 0.1229, 0.3339], ["Si", 0.6258, 0.8714, 0.3346], ["Si", 0.8774, 0.6243, 0.3358], ["Si", 0.9975, 0.2493, 0.2973], ["Si", 0.2505, 0.0014, 0.2958], ["Si", 0.9976, 0.7485, 0.296], ["Si", 0.2494, 0.4974, 0.2954], ["Si", 0.5036, 0.2543, 0.2959], ["Si", 0.7477, 0.9978, 0.2959], ["Si", 0.502, 0.7511, 0.2959], ["Si", 0.7515, 0.4987, 0.2981], ["Si", 0.125, 0.125, 0.2591], ["Si", 0.375, 0.375, 0.2591], ["Si", 0.125, 0.625, 0.2591], ["Si", 0.375, 0.875, 0.2591], ["Si", 0.625, 0.125, 0.2591], ["Si", 0.875, 0.375, 0.2591], ["Si", 0.625, 0.625, 0.2591], ["Si", 0.875, 0.875, 0.2591], ["Si", 0.0, 0.0, 0.2221], ["Si", 0.25, 0.25, 0.2221], ["Si", 0.0, 0.5, 0.2221], ["Si", 0.25, 0.75, 0.2221], ["Si", 0.5, 0.0, 0.2221], ["Si", 0.75, 0.25, 0.2221], ["Si", 0.5, 0.5, 0.2221], ["Si", 0.75, 0.75, 0.2221], ["Si", 0.125, 0.375, 0.185], ["Si", 0.375, 0.125, 0.185], ["Si", 0.125, 0.875, 0.185], ["Si", 0.375, 0.625, 0.185], ["Si", 0.625, 0.375, 0.185], ["Si", 0.875, 0.125, 0.185], ["Si", 0.625, 0.875, 0.185], ["Si", 0.875, 0.625, 0.185], ["Si", 0.0, 0.25, 0.148], ["Si", 0.25, 0.0, 0.148], ["Si", 0.0, 0.75, 0.148], ["Si", 0.25, 0.5, 0.148], ["Si", 0.5, 0.25, 0.148], ["Si", 0.75, 0.0, 0.148], ["Si", 0.5, 0.75, 0.148], ["Si", 0.75, 0.5, 0.148], ["Si", 0.125, 0.125, 0.111], ["Si", 0.375, 0.375, 0.111], ["Si", 0.125, 0.625, 0.111], ["Si", 0.375, 0.875, 0.111], ["Si", 0.625, 0.125, 0.111], ["Si", 0.875, 0.375, 0.111], ["Si", 0.625, 0.625, 0.111], ["Si", 0.875, 0.875, 0.111], ["Si", 0.9971, 0.0027, 0.0732], ["Si", 0.2492, 0.2505, 0.0735], ["Si", 0.9982, 0.5006, 0.0749], ["Si", 0.2501, 0.7498, 0.0739], ["Si", 0.4987, 0.0019, 0.0739], ["Si", 0.7512, 0.2487, 0.0738], ["Si", 0.5012, 0.4992, 0.0734], ["Si", 0.7489, 0.7508, 0.0734], ["Si", 0.1204, 0.3748, 0.0378], ["Si", 0.3756, 0.1295, 0.0359], ["Si", 0.1223, 0.8765, 0.0373], ["Si", 0.3758, 0.6232, 0.0364], ["Si", 0.6262, 0.3728, 0.0368], ["Si", 0.8743, 0.1268, 0.0345], ["Si", 0.6256, 0.8785, 0.0364], ["Si", 0.8728, 0.6228, 0.0371], ["Si", 0.982, 0.2747, 0.998], ["Si", 0.2679, 0.9825, 0.0014], ["Si", 0.0175, 0.7289, 0.0016], ["Si", 0.2252, 0.5168, 0.0018], ["Si", 0.5209, 0.2336, 0.9984], ["Si", 0.7251, 0.0227, 0.9979], ["Si", 0.479, 0.7739, 0.0012], ["Si", 0.7702, 0.4765, 0.0], ["O", 0.1145, 0.6747, 0.6815], ["Ba", 0.7651, 0.6043, 0.6143], ["B", 0.7432, 0.4446, 0.7834], ["Ba", 0.0441, 0.5393, 0.7362], ["Ba", 0.4545, 0.9409, 0.5939], ["O", 0.2061, 0.9736, 0.5782], ["B", 0.0447, 0.7736, 0.6945], ["O", 0.3416, 0.7299, 0.58], ["O", 0.7723, 0.9719, 0.9593], ["O", 0.6591, 0.5894, 0.8826], ["O", 0.9873, 0.0143, 0.8643], ["O", 0.3376, 0.0594, 0.8792], ["B", 0.2462, 0.3428, 0.7212], ["Ba", 0.7571, 0.3892, 0.9005], ["O", 0.2688, 0.4396, 0.7433], ["O", 0.2638, 0.2196, 0.7353], ["Ba", 0.5082, 0.6692, 0.8363], ["O", 0.2964, 0.7907, 0.4005], ["Ba", 0.0347, 0.1179, 0.5356], ["O", 0.8658, 0.4693, 0.779], ["Ba", 0.8444, 0.6344, 0.8348], ["O", 0.3279, 0.6134, 0.8865], ["O", 0.1274, 0.0666, 0.7585], ["O", 0.2186, 0.2104, 0.7995], ["Ba", 0.0963, 0.5958, 0.9157], ["O", 0.9966, 0.9223, 0.4984], ["Ba", 0.7, 0.28, 0.6975], ["O", 0.5154, 0.538, 0.4116], ["O", 0.511, 0.1362, 0.8445], ["O", 0.8645, 0.1845, 0.4951], ["Ba", 0.2633, 0.2418, 0.9302], ["O", 0.297, 0.0983, 0.6253], ["B", 0.3052, 0.5035, 0.8671], ["Ba", 0.4169, 0.3154, 0.6272], ["O", 0.2409, 0.2261, 0.4105], ["O", 0.227, 0.3543, 0.5516], ["O", 0.2808, 0.9295, 0.4491], ["O", 0.5031, 0.3896, 0.6834], ["Ba", 0.5169, 0.7448, 0.4521], ["O", 0.614, 0.1134, 0.3857], ["O", 0.7133, 0.5255, 0.9622], ["Ba", 0.0945, 0.7422, 0.6122], ["O", 0.8689, 0.8107, 0.5967], ["O", 0.3718, 0.4828, 0.836], ["O", 0.1015, 0.5993, 0.8082], ["O", 0.97, 0.7699, 0.9618], ["B", 0.4525, 0.0433, 0.8626], ["Ba", 0.8643, 0.017, 0.6282], ["O", 0.5183, 0.7362, 0.9601], ["O", 0.3605, 0.5504, 0.6176], ["O", 0.8756, 0.3765, 0.9864], ["O", 0.8499, 0.2482, 0.5879], ["O", 0.6393, 0.9744, 0.5427], ["O", 0.6532, 0.5323, 0.5581], ["O", 0.744, 0.4372, 0.5062], ["O", 0.7807, 0.2617, 0.4115], ["O", 0.591, 0.9777, 0.4786], ["B", 0.6801, 0.5334, 0.5213], ["O", 0.6388, 0.629, 0.4996], ["O", 0.4296, 0.9865, 0.5223], ["O", 0.2202, 0.4201, 0.8796], ["O", 0.2255, 0.0205, 0.9607], ["Ba", 0.0448, 0.3537, 0.8311], ["O", 0.6572, 0.5261, 0.7945], ["O", 0.879, 0.8724, 0.3812], ["O", 0.4605, 0.7392, 0.6354], ["Ba", 0.4808, 0.5164, 0.9387], ["Ba", 0.0364, 0.3592, 0.6266], ["Ba", 0.4432, 0.314, 0.7966], ["Ba", 0.3952, 0.1352, 0.4608], ["O", 0.727, 0.7313, 0.4131], ["O", 0.1397, 0.6295, 0.3814], ["Ba", 0.2734, 0.4819, 0.444], ["Ba", 0.4105, 0.5359, 0.5415], ["Ba", 0.1934, 0.9838, 0.8281], ["O", 0.6566, 0.2183, 0.6187], ["O", 0.1257, 0.6273, 0.9916], ["O", 0.8947, 0.1281, 0.6894], ["O", 0.7608, 0.1088, 0.7846], ["O", 0.1555, 0.2891, 0.4928], ["O", 0.0825, 0.1156, 0.6117], ["O", 0.3747, 0.3827, 0.3794], ["O", 0.43, 0.9657, 0.4028], ["O", 0.0193, 0.029, 0.4089], ["O", 0.3213, 0.6497, 0.4863], ["B", 0.766, 0.2821, 0.6151], ["O", 0.0924, 0.8292, 0.8804], ["B", 0.9837, 0.8889, 0.8722], ["Ba", 0.3772, 0.5767, 0.6891], ["O", 0.7988, 0.3743, 0.6395], ["B", 0.3282, 0.9012, 0.4169], ["B", 0.7612, 0.2262, 0.7975], ["O", 0.2617, 0.4661, 0.9621], ["Ba", 0.7979, 0.0318, 0.4501], ["O", 0.9543, 0.637, 0.4879], ["B", 0.1962, 0.0627, 0.6044], ["Ba", 0.1446, 0.0935, 0.6838], ["Ba", 0.7316, 0.0343, 0.8526], ["B", 0.2509, 0.3245, 0.5162], ["O", 0.0329, 0.8795, 0.6739], ["Ba", 0.8229, 0.7959, 0.5289], ["O", 0.2756, 0.7522, 0.8064], ["O", 0.8042, 0.2587, 0.8313], ["Ba", 0.042, 0.7836, 0.4444], ["O", 0.4741, 0.2891, 0.9603], ["O", 0.9816, 0.5466, 0.5925], ["Ba", 0.6897, 0.2295, 0.5359], ["O", 0.3672, 0.3382, 0.5001], ["Ba", 0.2373, 0.8419, 0.518], ["Ba", 0.7674, 0.5071, 0.4396], ["Ba", 0.9966, 0.0015, 0.9425], ["B", 0.1994, 0.166, 0.7655], ["Ba", 0.3422, 0.8549, 0.916], ["O", 0.7051, 0.3195, 0.7753], ["Ba", 0.9836, 0.4602, 0.5278], ["Ba", 0.0183, 0.2471, 0.435], ["O", 0.9959, 0.4744, 0.4113], ["O", 0.8696, 0.8322, 0.874], ["Ba", 0.9077, 0.9874, 0.7408], ["O", 0.5044, 0.9242, 0.8647], ["O", 0.0395, 0.2268, 0.9603], ["O", 0.9366, 0.4871, 0.8776], ["O", 0.985, 0.7623, 0.7277], ["O", 0.197, 0.3519, 0.6869], ["B", 0.1923, 0.6722, 0.8083], ["Ba", 0.7444, 0.7458, 0.9341], ["B", 0.5546, 0.9766, 0.5148], ["O", 0.3697, 0.8744, 0.992], ["O", 0.6218, 0.1271, 0.9883], ["B", 0.3891, 0.6735, 0.6115]]}, "definitions": "The barrier for holes is the channel's valence edge less the insulator's, and that for electrons is the insulator's conduction edge less the channel's. By our own rule, the glass's valence edge passes over one filled level for every 20 anions, which in oxides usually puts it 0.2 to 0.7 eV under the highest, and with nitrogen can put it further. Its conduction edge passes over up to as many empty levels that are spread over fewer than ten atoms.", "run_times": ["r²SCAN and HSE06 on the channel's crystal in our DFT code (8 atoms): 26 s on 16 vCPUs (Intel Xeon).", "melt, quench and vibrations of the glass with PET-MAD, 6 runs (101 atoms): 914 to 1,956 s each on 4 vCPUs (AMD EPYC, Intel Xeon).", "r²SCAN relaxation of the glass in our DFT code, 6 runs (101 atoms): 551 to 1,514 s each on 16 vCPUs (Intel Xeon).", "levels of the glass in our DFT code, once with HSE06 and twice with dielectric-dependent PBE0, 6 runs (101 atoms): 337 to 526 s each on 16 vCPUs (Intel Xeon).", "melt and quench of the insulator on the channel with PET-MAD, 10 runs (218 atoms): 871 to 1,357 s each on 16 vCPUs (AMD EPYC).", "r²SCAN relaxation of the stack in our DFT code, 10 runs (218 atoms): 170 to 433 s each on 16 vCPUs (AMD EPYC, Intel Xeon)."]}